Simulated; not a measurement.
{"formula": "PrAs", "space_group": "Fm-3m", "property": "relaxed structure and ground state", "method": {"name": "r²SCAN-L", "program": "VASP 6.6.1", "in_general": "The crystal is relaxed with density functional theory in VASP, a plane-wave PAW code, using r²SCAN-L, a meta-GGA functional that takes the density's Laplacian in place of the orbitals' kinetic energy, with spin. DFT starts from a learned potential's guess (PET-MAD or PET-OMat) where that lies near the starting structure, and from the starting structure too where the guess goes far. A few collinear magnetic orders are tried wherever a moment survives, and the relaxation keeps the starting symmetry unless such an order lowers it. All this is at 0 K, for perfectly ordered crystals, without zero-point energy, spin–orbit coupling, a Hubbard U or long-range dispersion forces. VASP gives the energies, forces and stresses, and our own optimiser moves the atoms and the cell, with the stress corrected for the finite cutoff. With moments it converges badly in VASP at these settings. In our tests on 16 small magnets a tenth of its runs failed, and only four crystals had a result after four or more hours on 16 CPUs. Four elements that it doesn't take here converged in it to energies that seem too low by over 0.1 eV per atom, and a compound could do the same.", "caveats": ["Holding 4f in the core can leave false steps in formation energy against La and Lu, which keep it in the valence. We haven't measured them in r²SCAN-L. A frozen 4f shell overstates the lanthanides' contraction. In our r²SCAN tests against measured cells, insulators' volumes were typically 2% too large with Pr or Nd and 1 to 2% too small with Dy to Tm, against 0.5% too large with Y, La or Lu.", "In our tests this functional took one or more elements, which it isn't run on, to energies that seem too low by over 0.1 eV per atom. A compound could do the same.", "Our PAW files hold the 4f electrons of Pr in the core, as those of a trivalent ion, so its 4f moments and levels are left out unless a method treats that shell by name."]}, "notes": ["Pr is calculated as trivalent, with its 4f electrons held in the core, so their moment and levels are left out.", "Holding 4f in the core can leave false steps in formation energy against La and Lu, which keep it in the valence. We haven't measured them in r²SCAN-L. A frozen 4f shell overstates the lanthanides' contraction. In our r²SCAN tests against measured cells, insulators' volumes were typically 2% too large with Pr or Nd and 1 to 2% too small with Dy to Tm, against 0.5% too large with Y, La or Lu."], "structure": {"cell": {"a": 6.089}, "sites": [["Pr", "4a", 0, 0, 0], ["As", "4b", 0.5, 0.5, 0.5]], "relaxed_in": "r²SCAN-L", "starting_structure": "a measured one from the Crystallography Open Database", "before_relaxation": {"space_group": "Fm-3m", "cell": {"a": 5.997}, "sites": [["Pr", "4a", 0, 0, 0], ["As", "4b", 0.5, 0.5, 0.5]]}}, "values": {"volume_Å3_per_atom": 28.22, "density_g_per_cm3": 6.35, "formation_energy_eV_per_atom": -1.675, "band_gap_eV": 0.0, "magnetic_order_without_4f_moments": "none"}, "measured": ["Measured at an unlisted temperature: a = 5.997 Å (Wyckoff, Crystal Structures, volume 1, 1963; COD 9008698). The relaxed volume is 4.7% larger."], "notes_on_the_results": {"notes": ["Relaxed PrAs: space group Fm-3m, 2 atoms in the primitive cell, 28.22 Å³ per atom, 6.35 g/cm³", "Neighbours: Pr has 6 As at 3.04 Å [PrAs₆ octahedron]. As has 6 Pr at 3.04 Å.", "Formation energy: −1.675 eV per atom, from double hcp Pr (space group P6_3/mmc) and grey As (space group R-3m).", "Magnetism: no moments. No lower state came from starting with parallel spins. Pr's 4f moment is left out, since its 4f electrons are held in the core.", "Band gap (r²SCAN-L): none, as the valence and conduction bands overlap, by at least 0.56 eV. The density of states at the Fermi level, averaged over about 0.1 eV, is 0.09 per eV per atom."]}, "run_times": {"this_calculation": ["VASP, r²SCAN-L single point, 3 runs (2 atoms, light settings): from 19 s (9×9×9 k-mesh) to 16 min (9×9×9 k-mesh, spin-polarised) on 4 vCPUs, summing to 16 min.", "The learned potential PET-OMat, finite-difference Hessian to precondition DFT's relaxation, 2 runs (2 atoms): 9 to 13 s each on 4 vCPUs (AMD EPYC).", "VASP, r²SCAN-L relaxation, 2 runs (2 atoms): 7.8 min (1,024 k-points, 3 steps) and 12 min (2,000 k-points, 4 steps) on 4 vCPUs (AMD EPYC).", "VASP, r²SCAN-L single point with band energies (2 atoms, 9×9×9 k-mesh, bands at 311 k-points): 2.4 min on 4 vCPUs (AMD EPYC).", "Together these used 2.6 vCPU-hours."]}}